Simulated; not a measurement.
{"formula": "YNbCo2Sb2", "space_group": "Pmn2_1", "property": "spin–orbit splittings at the band edges", "method": {"name": "r²SCAN with spin–orbit coupling", "program": "dft", "known_error": "In our tests on 11 semiconductors with no atom heavier than tellurium, r²SCAN's split-off energies were typically 5% under the measured ones (in Carrier and Wei, arXiv:cond-mat/0403409), while its gaps are usually too narrow, and its spin splittings have had only one test against measurement (Sakano et al., arXiv:1205.3005)."}, "notes": ["The bands, and so the gap, were made self-consistent with spin–orbit coupling, with no atom moved.", "Coordinates of k are in the reciprocal axes of the conventional cell.", "The remaining notes are on the crystal's structure and ground state.", "r²SCAN puts the magnetic metals Cr, Fe and Co too low in energy beside many of their compounds, so one that has been made can seem unstable, most of all where that element is among its competing phases."], "caution": "The crystal's structure or ground state is in some doubt; see the notes after the results.", "values": {"r²SCAN_gap_without_the_coupling_eV": 1.0, "r²SCAN_gap_with_the_coupling_eV": 0.98, "valence_top_at": "near k = (0.03, 0, 0.49)", "conduction_bottom_at": "near k = (0.49, 0, 0.01)", "valence_spin_splitting_meV": 1, "conduction_spin_splitting_meV": 6, "conduction_spin_splitting_coefficient_α_eV_Å": 0.13}, "structure": {"cell": {"a": 4.304, "b": 8.684, "c": 6.119}, "sites": [["Y", "2a", 0, 0.1223, 0], ["Nb", "2a", 0, 0.6212, 0.0164], ["Co", "2a", 0, 0.3899, 0.2731], ["Co", "2a", 0, 0.8445, 0.2309], ["Sb", "2a", 0, 0.1363, 0.4993], ["Sb", "2a", 0, 0.6209, 0.5197]], "relaxed_in": "r²SCAN", "starting_structure": "a calculated one from the Open Quantum Materials Database"}, "ground_state": {"method": "r²SCAN", "program": "dft", "energy_above_hull_meV_per_atom": 69, "magnetic_order": "none"}, "notes_on_the_results": {"notes": ["Without the coupling, neither edge is a threefold level that lies clear of the other bands, so no split-off energy is given.", "Spins at the valence edge: the band's two branches lie within 1 meV of each other. The edge lies 0.043 Å⁻¹ from the zone-boundary point k = (0, 0, 0.5), where time reversal makes them meet, and 1.2 meV higher than the band there. That is more than the splitting, so the edge has been moved by something else, and no linear coefficient describes it.", "Spins at the conduction edge: the band's two branches lie 5.6 meV apart. The edge lies 0.021 Å⁻¹ from the zone-boundary point k = (0.5, 0, 0), where time reversal makes them meet, and 1.5 meV lower than the band there. Near that point they part by 2αk, with a linear coefficient α of 0.13 eV Å along [1 0 0], 0.07 along [0 0 1], and next to nothing at right angles to both. The spins keep mostly to one axis, along [0 1 0]. Their component along it makes up 100% of their squared length, with each direction of k weighted by its splitting squared. But the spin–orbit field that splits the branches keeps less to one axis than the spins do, since they follow it more fully along some axes than along others. The field's share, which is the largest α² over the sum of α² along α's three principal axes, is 80%, and counts as the overall share. Rashba's pattern makes up 50% of the spins' squared length, with the same weights.", "The remaining notes are on the crystal's structure and ground state.", "Without spin–orbit coupling, a narrow gap in r²SCAN of a compound of Sb, Te, Hg or Tl can be too wide as well as too narrow."]}, "run_times": {"this_property": ["r²SCAN+SOC single point with band energies (12 atoms, 54 k-points, with a search for the band edges over many further k-points): 83 s on 16 vCPUs (AMD EPYC)."]}}